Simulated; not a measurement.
{"formula": "HgIn4As4Se", "space_group": "R3m", "property": "surface energy and work function", "of": {"face": "(0 0 0 1)", "terminations": ["As, with In at 0.85 Å, As at 3.50 Å, In at 4.37 Å, As at 7.01 Å, In at 7.88 Å and As at 10.52 Å beneath it as cut", "Hg, with Se at 1.11 Å beneath it as cut"]}, "method": {"name": "r²SCAN+rVV10 on a slab", "program": "dft", "known_error": "In our r²SCAN tests, work functions were 0.2 eV too low on average and up to 0.7 (37 faces of 16 crystals), and five elements' mean surface energies within 21% of measurement; compounds' are untested."}, "notes": ["The surface stress is rough: in our test on one face of a metal, it went from 0.8 to 1.9 N/m with the mesh and the thickness.", "The cut breaks 6.2 Hg–As (2.56 Å) bonds per nm², for the two new faces together.", "The slab's two sides differ, so its energy and stress are their means, and any pair of numbers is in the order of the terminations.", "The slab is bare and stoichiometric. A learned potential (PET-OMat) chose its cut and starting positions, from which r²SCAN+rVV10 relaxed it, with its middle held. A reconstruction may have been missed, and no other thickness was tried.", "The values leave out spin–orbit coupling."], "caution": "Some of these results are doubtful; see the notes after them.", "structure": {"cell": {"a": 4.304, "c": 52.931}, "sites": [["Hg", "3a", 0, 0, 0], ["In", "3a", 0, 0, 0.1972], ["In", "3a", 0, 0, 0.3978], ["In", "3a", 0, 0, 0.5965], ["In", "3a", 0, 0, 0.7975], ["As", "3a", 0, 0, 0.0483], ["As", "3a", 0, 0, 0.2471], ["As", "3a", 0, 0, 0.4477], ["As", "3a", 0, 0, 0.8474], ["Se", "3a", 0, 0, 0.6458]], "relaxed_in": "r²SCAN+rVV10", "starting_structure": "a calculated one, made by putting other elements into a structure from the Materials Project or the Crystallography Open Database and relaxing it with the learned potential PET-OMat", "slab": {"atoms": 20, "thickness_A": 17.6, "surface_cell": {"a": 4.3, "b": 7.46, "gamma": 90.0}}}, "values": {"mean_surface_energy_J_per_m2": 0.95, "work_function_eV": [5.64, 5.25], "mean_tensile_surface_stress_averaged_over_directions_N_per_m": 0.3, "outer_atoms_move_out_from_slab_middle_A": [{"As": {"least": -0.51, "greatest": 0.34}}, {"Hg": {"least": -0.94, "greatest": 0.76}}]}, "ground_state": {"method": "r²SCAN+rVV10", "program": "dft", "energy_above_hull_meV_per_atom": 10, "magnetic_order": "none"}, "notes_on_the_results": {"notes": ["Relaxing doubles the face's cell.", "It moves Hg atoms by up to 1.5 Å, so the values are of a face that has rearranged, and may no longer end as it was cut.", "Another cut of this face gives 0.77 J/m², as the mean of its two sides.", "The remaining notes are on the crystal's structure and ground state.", "The ground state's bands, in r²SCAN+rVV10, touch or overlap only slightly, and that functional can close a real gap."]}, "run_times": {"this_property": ["The learned potential PET-OMat, first guess at the structure, which DFT may not use (10 atoms): 6 s on 4 vCPUs (AMD EPYC).", "The learned potential PET-OMat, screening and relaxations of candidate slabs, 3 runs (at most 112 atoms): from 41 s (1 face) to 3.8 min (14 faces) on 16 vCPUs (Intel Xeon), summing to 5.6 min.", "r²SCAN+rVV10 relaxation in a fixed cell, 6 runs (cell with vacuum): from 2.6 min (20 atoms, 45 k-points, 13 steps) to 17 min (60 atoms, 15 k-points, 18 steps) on 16 vCPUs (AMD EPYC), summing to 51 min.", "r²SCAN+rVV10 single point, 9 runs: from 67 s (20 atoms, 104 k-points, cell with vacuum) to 5.0 min (60 atoms, 28 k-points, cell with vacuum) on 16 vCPUs (AMD EPYC), summing to 27 min.", "r²SCAN+rVV10 single point with band energies, 4 runs (bands at 17 k-points, cell with vacuum): from 4.8 min (50 atoms, 32 k-points) to 8.9 min (60 atoms, 28 k-points) on 16 vCPUs (AMD EPYC), summing to 28 min.", "Together these used 30 vCPU-hours.", "These runs were for 6 cuts of its faces together."]}}